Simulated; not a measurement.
{"formula": "CaMg6Zr", "space_group": "P4/mmm", "property": "magnetic ground state among collinear orders", "method": {"name": "r²SCAN", "program": "dft", "known_error": "On metals with no moment on V to Ni or in an f shell in our tests, it told rightly whether a magnet has a net moment or is an antiferromagnet in 4 of 7, gave moments to 7 of 18 that have no magnetic order, and made weak magnets' moments several times too large. Its competing phases and elements may have used any of our builds. Put on one zero, their energies agreed within 0.13 meV per atom in nine of ten, but about one magnetic run in fifty ended in another state."}, "notes": ["The moments are spins alone, and a site's is that within a sphere whose radius is about 0.4 of its atom's shortest bond.", "r²SCAN can give a metal moments that are too large, or that the real one lacks, and can choose the wrong order."], "caution": "Some of these results are doubtful; see the notes after them.", "values": {"magnetic_order": "antiferromagnetic", "kind_of_order_is_decided_in_this_method": true, "net_moment_μB_per_formula_unit": 0.0, "site_moments_μB": {"Ca": [0.12, -0.12], "Zr": [0.97, -0.97]}, "list_of_orders": [{"order": "the ground state's order (spins opposed in all of the Zr–Zr pairs at 4.64 Å and none at 6.48 Å)", "energy_meV_per_magnetic_atom": -70}, {"order": "spins opposed in none of the Zr–Zr pairs at 4.64 Å and half at 6.48 Å (0.7 μB on Zr)", "energy_meV_per_magnetic_atom": -10.9}, {"order": "spins opposed in none of the Zr–Zr pairs at 4.64 Å and all at 6.48 Å (0.6 μB on Zr)", "energy_meV_per_magnetic_atom": -6.0}, {"order": "parallel spins (0.6 μB on Zr)", "energy_meV_per_magnetic_atom": 0}]}, "structure": {"cell": {"a": 6.497, "c": 4.608}, "sites": [["Ca", "1a", 0, 0, 0], ["Mg", "2f", 0, 0.5, 0], ["Mg", "4k", 0.2629, 0.2629, 0.5], ["Zr", "1c", 0.5, 0.5, 0]], "relaxed_in": "r²SCAN", "starting_structure": "a calculated one from the Alexandria database"}, "ground_state": {"method": "r²SCAN", "program": "dft", "energy_above_hull_meV_per_atom": 66}, "notes_on_the_results": {"notes": ["By their coarse meshes of k-points, the list's energies can be several meV off.", "Learned potentials relaxed some other structures of this formula and put them higher, and DFT didn't calculate them, so one may still be lower.", "Spins are opposed in all of the Zr–Zr pairs at 4.61 Å and in none at 6.50 Å. The spins form alternating (001) layers, 4.6 Å apart.", "This is the lowest state found from seven collinear starts. The list's distances and energies, per Zr, are from rougher runs with fewer k-points, on the structure relaxed from parallel spins. With the two compared states relaxed and with the full k-points, this state lies 71 meV per Zr below parallel spins. The list leaves out further states, from +6.0 up."]}}